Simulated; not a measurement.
{"formula": "CaAg", "space_group": "Cmcm", "property": "vacancy", "of": {"defect": "Ca vacancy", "charge": 0}, "method": {"name": "r²SCAN supercell, relaxed in a fixed cell", "program": "dft", "known_error": "In 25 pure metals the vacancy's energy was 0.3 eV from the measured one on average and up to 1.1 eV off; no alloy or metallic compound was checked, and of magnetic compounds only two oxides, whose O vacancies were 0.3 and 0.9 eV too high."}, "notes": ["It is in a supercell of 48 atoms that repeats every 11.3 Å.", "In the compound the chemical potential of Ca is at most its element's, and wherever it is lower, the vacancy costs less by as much."], "values": {"formation_energy_with_its_atom_put_in_its_element_eV": 2.01, "the_same_with_no_atom_moved_eV": 2.05, "element_as": "fcc Ca (space group Fm-3m)", "change_of_net_moment_muB": 0.0}, "structure": {"cell": {"a": 4.103, "b": 11.287, "c": 4.63}, "sites": [["Ca", "4c", 0, 0.1416, 0.25], ["Ag", "4c", 0, 0.4267, 0.25]], "relaxed_in": "r²SCAN", "starting_structure": "a measured one from the Crystallography Open Database"}, "ground_state": {"method": "r²SCAN", "program": "dft", "energy_above_hull_meV_per_atom": 0, "magnetic_order": "none"}, "notes_on_the_results": {"notes": ["Relaxing moves the nearest atoms: 7 Ag by between 0.11 Å inwards and 0.14 Å outwards.", "A learned potential (PET-OMat) gave DFT its first guess, and found no other low minimum by pushing the atoms around this vacancy."]}, "run_times": {"this_property": ["The learned potential PET-OMat, relaxations of a supercell with a vacancy (47 atoms, 1 defect position): 37 s on 16 vCPUs (AMD EPYC).", "r²SCAN relaxation in a fixed cell, 2 runs (16 k-points): 26 s (47 atoms, 3 steps) and 45 s (48 atoms, 4 steps) on 16 vCPUs (AMD EPYC).", "r²SCAN single point, 4 runs (47 atoms): from 28 s (16 k-points) to 1.8 min (5×5×5 k-mesh) on 16 vCPUs (AMD EPYC), summing to 5.0 min.", "r²SCAN single point, 2 runs (4 atoms): 7 s (192 k-points) and 21 s (1,500 k-points) on 4 vCPUs (AMD EPYC).", "Together these used 1.9 vCPU-hours.", "Its runs, timed or not, include those on the perfect crystal, but not any shared ones behind its element's energy."]}}